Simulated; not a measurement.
{"series": "Core levels after a step on amorphous InGaZnO₄ with 6.9 OH per nm²: first a precursor of Si binds at O–H and loses NMe₂ as HNMe₂; and in this step the grafted group loses NMe₂ as HNMe₂ to another O–H", "what_changes": "the rest of the precursor", "about": "These values are gathered from the members' own records, and the series may have further members that aren't given here. A pair of members is compared in the methods that have both. The methods disagree on it if two put it in opposite orders, each by more than any stated margin, and it's otherwise too close to tell if one is within that margin. Signs are counted likewise. A percentage is null where the mean size is within the margin. Agreement between methods doesn't show that they're right.", "quantities": [{"quantity": "Si 2p3/2 binding energy from the clean face's vacuum level, in eV", "methods_and_checks": ["Plane-wave PAW DFT in VASP 6.6.1, as the difference of total energies with and without a core hole, corrected on a surface for the hole's periodic images. Each functional takes the same structure, which r²SCAN+rVV10 in our DFT code relaxed, mostly from a learned potential's proposal. Each element's binding energies are tied to one measured line, so the functionals' agreement on their size shows little, and it's their changes between members that test them. The runs have a frozen core, and on our test molecules r²SCAN's 2p shifts of Al, Si, P and S were on average 6 to 7% larger than all-electron PySCF's, by up to 0.6 eV, and some metals' were off by as large a share or more. A small shift whose initial- and final-state parts nearly cancel can be off by a larger one. A member with unlike atoms of an element gives the sort that its note names. Unless the quantity names an element, that atom can be of another element from one member to the next, as the one that binds comes first. Outside metals each face has its own zero, its vacuum level, so a change of binding energy between faces includes that of their potentials, and spectra wouldn't show it as it stands. Members can differ in their site and coverage, and their own records have the known errors."], "members": [{"member": "SiH(NMe₂)₃", "note": "2p3/2 of Si in C2H7NSi, bonded to H and N, and to 2 O of the surface; its sort is unchecked against measurements", "r²SCAN": 105.96, "HSE06": 106.01, "PBEsol": 105.81}, {"member": "SiMe₂(NMe₂)₂", "note": "2p3/2 of Si in C2H6Si, bonded to 2 C, and to 2 O of the surface; its own record has a doubt; its sort is unchecked against measurements", "r²SCAN": 105.56, "HSE06": 105.61, "PBEsol": 105.45}], "agreement": {"margin": 0.1, "all methods": {"on_each_member's_sign": {"agree": 2, "disagree": 0}, "on_each_pair's_order": {"agree": 1, "disagree": 0}}, "HSE06 against r²SCAN": {"on_each_member's_sign": {"agree": 2, "disagree": 0}, "on_each_pair's_order": {"agree": 1, "disagree": 0}, "mean_difference": 0.05, "mean_absolute_difference_as_percent_of_the_mean_size": 0.0, "mean_absolute_difference_in_changes_between_members_as_percent_of_their_mean_size": 0.0}, "PBEsol against r²SCAN": {"on_each_member's_sign": {"agree": 2, "disagree": 0}, "on_each_pair's_order": {"agree": 1, "disagree": 0}, "mean_difference": -0.13, "mean_absolute_difference_as_percent_of_the_mean_size": 0.1, "mean_absolute_difference_in_changes_between_members_as_percent_of_their_mean_size": 10.0}}}, {"quantity": "C 1s binding energy from the clean face's vacuum level, in eV", "methods_and_checks": ["Plane-wave PAW DFT in VASP 6.6.1, as the difference of total energies with and without a core hole, corrected on a surface for the hole's periodic images. Each functional takes the same structure, which r²SCAN+rVV10 in our DFT code relaxed, mostly from a learned potential's proposal. Each element's binding energies are tied to one measured line, so the functionals' agreement on their size shows little, and it's their changes between members that test them. The runs have a frozen core, and on our test molecules r²SCAN's 2p shifts of Al, Si, P and S were on average 6 to 7% larger than all-electron PySCF's, by up to 0.6 eV, and some metals' were off by as large a share or more. A small shift whose initial- and final-state parts nearly cancel can be off by a larger one. A member with unlike atoms of an element gives the sort that its note names. Unless the quantity names an element, that atom can be of another element from one member to the next, as the one that binds comes first. Outside metals each face has its own zero, its vacuum level, so a change of binding energy between faces includes that of their potentials, and spectra wouldn't show it as it stands. Members can differ in their site and coverage, and their own records have the known errors."], "members": [{"member": "SiH(NMe₂)₃", "note": "1s of C in C2H7NSi, bonded to 3 H and N; its sort is unchecked against measurements", "r²SCAN": 290.46, "HSE06": 290.51, "PBEsol": 290.38}, {"member": "SiMe₂(NMe₂)₂", "note": "1s of C in C2H6Si, bonded to 3 H and Si; the mean of 1 at 288.78 and 1 at 288.76 in r²SCAN; its own record has a doubt; its sort is unchecked against measurements", "r²SCAN": 288.77, "HSE06": 288.83, "PBEsol": 288.77}], "agreement": {"margin": 0.1, "all methods": {"on_each_member's_sign": {"agree": 2, "disagree": 0}, "on_each_pair's_order": {"agree": 1, "disagree": 0}}, "HSE06 against r²SCAN": {"on_each_member's_sign": {"agree": 2, "disagree": 0}, "on_each_pair's_order": {"agree": 1, "disagree": 0}, "mean_difference": 0.055, "mean_absolute_difference_as_percent_of_the_mean_size": 0.0, "mean_absolute_difference_in_changes_between_members_as_percent_of_their_mean_size": 0.6}, "PBEsol against r²SCAN": {"on_each_member's_sign": {"agree": 2, "disagree": 0}, "on_each_pair's_order": {"agree": 1, "disagree": 0}, "mean_difference": -0.04, "mean_absolute_difference_as_percent_of_the_mean_size": 0.0, "mean_absolute_difference_in_changes_between_members_as_percent_of_their_mean_size": 4.7}}}, {"quantity": "shift from the substrate's own line, of a surface atom that the species has changed, in eV", "methods_and_checks": ["Plane-wave PAW DFT in VASP 6.6.1, as the difference of total energies with and without a core hole, corrected on a surface for the hole's periodic images. Each functional takes the same structure, which r²SCAN+rVV10 in our DFT code relaxed, mostly from a learned potential's proposal. Each element's binding energies are tied to one measured line, so the functionals' agreement on their size shows little, and it's their changes between members that test them. The runs have a frozen core, and on our test molecules r²SCAN's 2p shifts of Al, Si, P and S were on average 6 to 7% larger than all-electron PySCF's, by up to 0.6 eV, and some metals' were off by as large a share or more. A small shift whose initial- and final-state parts nearly cancel can be off by a larger one. A member with unlike atoms of an element gives the sort that its note names. Unless the quantity names an element, that atom can be of another element from one member to the next, as the one that binds comes first. Outside metals each face has its own zero, its vacuum level, so a change of binding energy between faces includes that of their potentials, and spectra wouldn't show it as it stands. Members can differ in their site and coverage, and their own records have the known errors."], "members": [{"member": "SiH(NMe₂)₃", "note": "1s of surface O bonded to Ga, and to Si of the species; its sort is unchecked against measurements", "r²SCAN": 1.03, "HSE06": 1.03, "PBEsol": 0.95}, {"member": "SiMe₂(NMe₂)₂", "note": "1s of surface O bonded to Ga, and to Si of the species; its own record has a doubt; its sort is unchecked against measurements", "r²SCAN": 0.85, "HSE06": 0.86, "PBEsol": 0.79}], "agreement": {"margin": 0.1, "all methods": {"on_each_member's_sign": {"agree": 2, "disagree": 0}, "on_each_pair's_order": {"agree": 1, "disagree": 0}}, "HSE06 against r²SCAN": {"on_each_member's_sign": {"agree": 2, "disagree": 0}, "on_each_pair's_order": {"agree": 1, "disagree": 0}, "mean_difference": 0.005, "mean_absolute_difference_as_percent_of_the_mean_size": 0.5, "mean_absolute_difference_in_changes_between_members_as_percent_of_their_mean_size": 5.6}, "PBEsol against r²SCAN": {"on_each_member's_sign": {"agree": 2, "disagree": 0}, "on_each_pair's_order": {"agree": 1, "disagree": 0}, "mean_difference": -0.07, "mean_absolute_difference_as_percent_of_the_mean_size": 7.4, "mean_absolute_difference_in_changes_between_members_as_percent_of_their_mean_size": 11.1}}}]}